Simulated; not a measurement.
{"formula": "BaHfS3", "space_group": "Pnma", "property": "surface energy and band edges", "of": {"face": "(1 0 0)", "termination": "2 S, with Ba at 1.22 Å beneath it as cut"}, "method": {"name": "r²SCAN on a slab, with HSE06 for the band edges that are marked so", "program": "dft", "known_error": "In our tests on ten faces, ionisation energies were on average 0.4 eV off in HSE06 and 0.8 in r²SCAN, and up to 1.1 and 1.7 too low (MgO), and seven faces' affinities 0.3 and 0.4 eV off on average, and up to 0.9 and 1.2; the surface energy is untested."}, "notes": ["The band edges are the crystal's own, and leave out the face's states in the gap.", "The cut breaks 8.6 Ba–S (3.25 to 3.39 Å) and 5.7 Hf–S (2.53 Å) bonds per nm², besides 2.9 Ba–S (3.88 Å) contacts, for the two new faces together.", "The slab is bare and stoichiometric. A learned potential (PET-OMat) chose its cut and starting positions, from which r²SCAN relaxed it, with its middle held. A reconstruction may have been missed.", "The remaining notes are on the crystal's structure and ground state.", "The gap in r²SCAN is typically 20 to 30% too narrow, by our tests.", "With spin–orbit coupling a gap in r²SCAN is usually too narrow, so it needn't be nearer the real one than the gap without."], "caution": "The crystal's structure or ground state is in some doubt; see the notes after the results.", "values": {"surface_energy_J_per_m2": 0.64, "ionisation_energy_eV": 6.4, "electron_affinity_eV": 4.83, "ionisation_energy_hse06_eV": 6.75, "electron_affinity_hse06_eV": 4.69, "gap_at_face_eV": 1.26, "filled_surface_states_above_valence_top_eV": 0.31, "tensile_surface_stress_averaged_over_directions_N_per_m": 0.5, "outer_atoms_move_out_from_slab_middle_A": {"S": -0.14}}, "structure": {"cell": {"a": 7.059, "b": 9.96, "c": 7.012}, "sites": [["Ba", "4c", 0.0412, 0.25, 0.4917], ["Hf", "4a", 0, 0, 0], ["S", "4c", 0.4961, 0.25, 0.5591], ["S", "8d", 0.2144, 0.5308, 0.7147]], "relaxed_in": "r²SCAN", "starting_structure": "a calculated one from the Materials Project", "slab": {"atoms": 60, "thickness_A": 21.2, "surface_cell": {"a": 7.01, "b": 9.96, "gamma": 90.0}}}, "ground_state": {"method": "r²SCAN", "program": "dft", "energy_above_hull_meV_per_atom": 0, "magnetic_order": "none"}, "notes_on_the_results": {"notes": ["The values leave out spin–orbit coupling, which takes the crystal's gap from 1.57 to 1.47 eV, and can move both band edges.", "The remaining notes are on the crystal's structure and ground state.", "Learned potentials relaxed some other structures of this formula and put them higher, and DFT didn't calculate them, so one may still be lower."]}, "run_times": {"this_property": ["The learned potential PET-OMat, first guess at the structure, which DFT may not use (20 atoms): 8 s on 4 vCPUs (Intel Xeon).", "The learned potential PET-OMat, screening and relaxations of candidate slabs, 3 runs (at most 128 atoms): from 67 s (1 face) to 6.0 min (12 faces) on 16 vCPUs (AMD EPYC), summing to 8.3 min.", "r²SCAN relaxation in a fixed cell, 6 runs (cell with vacuum): from 31 s (40 atoms, 6 k-points, 6 steps) to 98 s (60 atoms, 16 k-points, 6 steps) on 16 vCPUs (AMD EPYC), summing to 5.0 min.", "r²SCAN single point, 8 runs (cell with vacuum): from 14 s (40 atoms, 9 k-points) to 55 s (60 atoms, 16 k-points) on 16 vCPUs (AMD EPYC), summing to 3.6 min.", "r²SCAN single point, 6 runs: from 18 s (20 atoms, 3×3×3 k-mesh) to 50 s (40 atoms, 4 k-points, cell with vacuum) on 4 vCPUs (AMD EPYC), summing to 3.0 min.", "r²SCAN single point with band energies, 3 runs (60 atoms, cell with vacuum): from 76 s (9 k-points, bands at 14 k-points) to 2.0 min (16 k-points, bands at 16 k-points) on 16 vCPUs (AMD EPYC), summing to 4.6 min.", "r²SCAN single point with band energies, 2 runs (20 atoms, bands at 1 k-point): 12 s (3×3×3 k-mesh) and 19 s (24 k-points) on 4 vCPUs (AMD EPYC).", "HSE06 single point with band energies (20 atoms, 24 k-points, bands at 6 k-points): 33 s on 16 vCPUs (AMD EPYC).", "HSE06 single point, 3 runs (40 atoms, cell with vacuum): from 74 s (4 k-points) to 2.2 min (9 k-points) on 16 vCPUs (AMD EPYC), summing to 4.7 min.", "Together these used 7.4 vCPU-hours.", "These runs were for 3 cuts of its faces together."]}}